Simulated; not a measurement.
{"formula": "Mg16Zn12Sn", "space_group": "Cm", "property": "relaxed structure and formation energy", "method": {"name": "r²SCAN", "program": "dft", "known_error": "On alloys and other crystals with few anions or none in our tests, it missed measured formation enthalpies by 0.05 eV per atom and volumes by 1.5% on average. Its competing phases and elements may have used any of our builds. Put on one zero, their energies agreed within 0.13 meV per atom in nine of ten, but about one magnetic run in fifty ended in another state."}, "notes": ["The values with spin–orbit coupling rest on a further run, with no atom moved. All the others leave it out.", "The hull is built from a list of measured and predicted phases of these elements, in the same method. Most of those were relaxed by a learned potential and then loosely by DFT, which in a few left the potential's cell as it was.", "The states at the Fermi level are averaged over about 0.1 eV.", "A label such as Mg1 counts that element's sites, in the structure's order.", "The formation energy is relative to hcp Mg, hcp Zn and grey Sn.", "Our list of phases has no other structure of this formula, so none was compared.", "r²SCAN puts grey tin, the reference for Sn, about 0.1 eV per atom too far below white tin, the metal (against the real difference in Mehl et al., arXiv:2010.07168). So a metal's formation energy can be about 0.1 eV too high for each Sn atom, as our fit to measured intermetallics also finds, with a wide scatter. That changes its energy above the hull only where elemental Sn is a competing phase."], "structure": {"cell": {"a": 10.183, "b": 14.105, "c": 9.122, "beta": 125.59}, "sites": [["Mg", "2a", 0, 0, 0], ["Mg", "2a", 0.0221, 0, 0.689], ["Mg", "2a", 0.3429, 0, 0.3408], ["Mg", "2a", 0.6052, 0, 0.2937], ["Mg", "4b", 0.0257, 0.2983, 0.3235], ["Mg", "4b", 0.0382, 0.3657, 0.9975], ["Mg", "4b", 0.2008, 0.1926, 0.6818], ["Mg", "4b", 0.3207, 0.3187, 0.9921], ["Mg", "4b", 0.3469, 0.3499, 0.3943], ["Mg", "4b", 0.4492, 0.1632, 0.5979], ["Zn", "2a", 0.6484, 0, 0.8168], ["Zn", "2a", 0.8079, 0, 0.1613], ["Zn", "4b", 0.0064, 0.1872, 0.825], ["Zn", "4b", 0.0819, 0.0957, 0.34], ["Zn", "4b", 0.186, 0.1885, 0.1886], ["Zn", "4b", 0.2355, 0.4049, 0.6352], ["Zn", "4b", 0.2817, 0.0941, 0.02], ["Sn", "2a", 0.3111, 0, 0.675]], "relaxed_in": "r²SCAN", "before_relaxation": {"source": "a calculated one from the Alexandria database", "space_group": "Cm", "cell": {"a": 10.378, "b": 13.921, "c": 9.103, "beta": 122.62}, "sites": [["Mg", "2a", 0, 0, 0], ["Mg", "2a", 0.0312, 0, 0.687], ["Mg", "2a", 0.3127, 0, 0.3224], ["Mg", "2a", 0.6024, 0, 0.3101], ["Mg", "4b", 0.0123, 0.3008, 0.318], ["Mg", "4b", 0.0346, 0.3709, 0.9989], ["Mg", "4b", 0.2059, 0.1946, 0.6716], ["Mg", "4b", 0.315, 0.3148, 0.9925], ["Mg", "4b", 0.3416, 0.3427, 0.4082], ["Mg", "4b", 0.4781, 0.1526, 0.6177], ["Zn", "2a", 0.6697, 0, 0.8412], ["Zn", "2a", 0.7993, 0, 0.1719], ["Zn", "4b", 0.0119, 0.1901, 0.8241], ["Zn", "4b", 0.0601, 0.0963, 0.3314], ["Zn", "4b", 0.1744, 0.1905, 0.1826], ["Zn", "4b", 0.2533, 0.4036, 0.6488], ["Zn", "4b", 0.2769, 0.0942, 0.0162], ["Sn", "2a", 0.309, 0, 0.6592]]}}, "values": {"formation_energy_eV_per_atom": -0.072, "energy_above_hull_meV_per_atom": 58, "cohesive_energy_eV_per_atom": 1.74, "band_gap_eV": 0.0, "states_at_fermi_level_per_eV_per_atom": 0.32, "unenhanced_sommerfeld_coefficient_mJ_per_K2_per_mol_of_atoms": 0.76, "density_g_per_cm3": 4.03, "volume_Å3_per_atom": 18.37, "magnetic_order": "none", "formation_energy_with_spin_orbit_eV_per_atom": -0.072, "band_gap_with_spin_orbit_eV": 0.0, "states_at_fermi_level_with_spin_orbit_per_eV_per_atom": 0.32, "dimensions_of_bonding": 3, "is_polar": true, "nearest_neighbours_Å": {"Zn–Zn": 2.54, "Mg–Zn": 2.77, "Zn–Sn": 2.88, "Mg–Mg": 2.94}, "neighbours": {"Mg1": "12 Zn at 2.94 to 3.13 Å and 4 Mg (1 at 2.97, 1 at 3.04 and 2 at 3.12 Å)", "Mg2": "6 Zn (2 at 2.93, 2 at 2.96 and 2 at 2.98 Å), 5 Mg (1 at 2.97, 2 at 3.05 and 2 at 3.29 Å) and 1 Sn at 3.02 Å", "Mg3": "6 Zn (2 at 2.93, 2 at 2.98 and 2 at 2.99 Å), 6 Mg (4 at 2.94 to 3.04 and 2 at 3.45 Å) and 1 Sn at 3.25 Å", "Mg4 and Mg9": "5 Zn at 2.79 to 3.30 Å and 7 Mg at 2.94 to 3.13 Å", "Mg5": "5 Zn at 2.80 to 2.99 Å and 8 Mg at 2.98 to 3.45 Å", "Mg6": "5 Zn at 2.79 to 3.12 Å, 7 Mg at 2.98 to 3.40 Å and 1 Sn at 3.11 Å", "Mg7": "5 Zn at 2.94 to 3.09 Å, 7 Mg at 2.94 to 3.29 Å and 1 Sn at 2.95 Å", "Mg8": "6 Mg at 2.94 to 3.40 Å and 9 Zn at 2.96 to 3.37 Å", "Mg10": "5 Zn at 2.77 to 3.19 Å, 1 Sn at 2.99 Å and 7 Mg at 3.00 to 3.39 Å", "Zn1 and Zn4": "3 Zn at 2.54 to 2.70 Å, 1 Sn at 2.88 Å and 7 Mg at 2.82 to 3.19 Å", "Zn2 and Zn7": "3 Zn at 2.56 to 2.65 Å and 8 Mg at 2.79 to 3.22 Å", "Zn3": "3 Zn (1 at 2.59, 1 at 2.63 and 1 at 2.70 Å) and 9 Mg at 2.77 to 3.30 Å [distorted icosahedron]", "Zn5": "3 Zn (1 at 2.54, 1 at 2.61 and 1 at 2.70 Å) and 9 Mg at 2.79 to 3.37 Å [distorted icosahedron]", "Zn6": "3 Zn (1 at 2.59, 1 at 2.65 and 1 at 2.68 Å) and 8 Mg at 2.80 to 3.11 Å", "Sn": "3 Zn at 2.88 Å and 8 Mg at 2.95 to 3.25 Å"}, "lowest_mixture_of_other_formulas": [{"formula": "MgZn2", "space_group": "P6_3/mmc", "share_of_atoms": 0.621, "formation_energy_eV_per_atom": -0.165, "structure_is_from": "the Materials Project"}, {"formula": "Mg", "share_of_atoms": 0.276}, {"formula": "Mg2Sn", "space_group": "Fm-3m", "share_of_atoms": 0.103, "formation_energy_eV_per_atom": -0.26, "structure_is_from": "the Materials Project"}], "energy_above_that_mixture_meV_per_atom": 58}, "notes_on_the_results": {"notes": ["DFT reaches this structure both by itself and after a learned potential has taken the relaxation's first steps. No distortion of lower symmetry was looked for, except any that an order of spins or orbitals brings, so the crystal may be unstable against one.", "No lower state came from starting with parallel spins."]}, "run_times": {"relaxation_and_ground_state": ["The learned potential PET-MAD, first guess at the structure, which DFT may not use (29 atoms): 18 s on 4 vCPUs (AMD EPYC).", "r²SCAN single point, 6 runs (29 atoms): from 25 s (4×4×4 k-mesh, light settings) to 92 s (180 k-points) on 16 vCPUs, summing to 5.4 min.", "r²SCAN relaxation, 3 runs (29 atoms): from 34 s (3×3×3 k-mesh, 4 steps) to 2.2 min (72 k-points, 7 steps) on 16 vCPUs (Intel Xeon), summing to 3.8 min.", "r²SCAN single point with band energies (29 atoms, 90 k-points, bands at 145 k-points): 3.0 min on 16 vCPUs (Intel Xeon).", "r²SCAN single point with density of states (29 atoms, 32 k-points, 256-point k-mesh for the density of states): 62 s on 16 vCPUs (Intel Xeon).", "r²SCAN+SOC single point with density of states (29 atoms, 32 k-points, 256-point k-mesh for the density of states): 4.4 min on 16 vCPUs (Intel Xeon).", "Together these used 4.7 vCPU-hours."]}}